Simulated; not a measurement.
{"material": "amorphous B₁O₁.₂₉N₀.₁₄ on 4H-SiC", "family": "amorphous insulators on GaN and silicon carbide", "design": {"channel": "4H-SiC", "host": "B", "guest": null, "share": 0.3, "nitrogen": 0.1}, "what": "one periodic stack of amorphous B₁O₁.₂₉N₀.₁₄ and 4H-SiC(0001), with two interfaces", "formula": "B52C120H24N8O78Si120", "method": "Quenched from the melt with the learned potential PET-MAD, and partly relaxed in r²SCAN with the channel's inner planes held. The barriers use this stack's line-up, HSE06 edges for the channel, and dielectric-dependent PBE0 edges for the vibrating glass. The channel is two mirrored halves, whose backs are capped with hydrogen and face each other across a gap.", "check_against_measurements": {"summary": "Barriers for holes were compared with 18 photoemission values from three groups, mostly of simple oxides on GaN. A change of insulator within one group's values was 0.63 eV off, against 1.03 eV for predicting no change, but among the metal oxides alone it was hardly better than predicting no change. Barriers for electrons failed the same check (1.6 eV off, no better than no change), and oxynitrides, the interface's own dipole and the other properties are unchecked.", "properties": {"barrier for holes": {"bar": "missed, with an error in a change of 0.63 eV, where 0.5 was allowed and predicting no change gives 1.03", "least_change_taken_as_resolved": "0.65 eV"}}, "failed": {"barrier for electrons": "an error in a change of 1.63 eV, against a bar of 0.50 and 1.60 for predicting no change"}}, "known_limit": "Against 12 measured cases on GaN and SiC, ten of this method's conduction edges were within about 0.8 eV, as often high as low. MgO's was about 3 eV too low, and that of an oxide of Al and Ti 1.5 eV too high. So a change in the barrier for electrons between insulators was no better than predicting none.", "caveats": ["By our own rule, a cell is partly crystallised if its cations' strongest Bragg peak is over half a perfect crystal's. Glassy ones have 0.15 to 0.4 of it, and some lie between.", "The hybrid's gaps of these glasses can miss those of real films by about 2 eV either way. Silica's is 9.9 eV against a measured 8.9 (Afanas'ev and Stesmans, 2000), and MgO's barriers on GaN are 2.3 eV for holes and 0.1 for electrons, against a measured 1.2 and 2.8 (Supardan and colleagues, 2019)."], "quench_ps": 13.8, "partly_crystallised": false, "strongest_bragg_peak_of_the_cations": 0.12, "barriers_ev": {"electrons": 3.659, "holes": 2.525}, "r2scan_gap_at_one_k_point_ev": 2.238, "largest_force_left_ev_angstrom": 0.47, "structure_from_learned_potential": {"lattice_angstrom": [[9.228, 5.328, 0.0], [-9.228, 5.328, 0.0], [0.0, 0.0, 48.634]], "sites_fractional": [["Si", 0.0003, 0.5002, 0.5617], ["Si", 0.1634, 0.8353, 0.5637], ["Si", 0.0039, 0.0038, 0.5604], ["Si", 0.1653, 0.3387, 0.5657], ["Si", 0.3327, 0.6734, 0.5641], ["Si", 0.3313, 0.1711, 0.5625], ["Si", 0.5009, 0.5102, 0.5656], ["Si", 0.6769, 0.8408, 0.5639], ["Si", 0.4994, 0.0068, 0.5647], ["Si", 0.6633, 0.3399, 0.5623], ["Si", 0.8358, 0.6684, 0.5627], ["Si", 0.8291, 0.1666, 0.5622], ["C", 0.1663, 0.6702, 0.5505], ["C", 0.3316, 0.002, 0.5511], ["C", 0.1681, 0.1752, 0.5501], ["C", 0.3329, 0.5049, 0.5522], ["C", 0.5044, 0.8395, 0.5526], ["C", 0.4974, 0.3408, 0.5508], ["C", 0.6682, 0.6702, 0.5513], ["C", 0.8355, 0.0046, 0.5496], ["C", 0.664, 0.1712, 0.5507], ["C", 0.834, 0.5017, 0.5499], ["C", 0.9994, 0.8338, 0.5494], ["C", 0.9989, 0.3326, 0.5504], ["Si", 0.1667, 0.6675, 0.5116], ["Si", 0.3329, 0.0, 0.5119], ["Si", 0.1673, 0.1692, 0.5115], ["Si", 0.3331, 0.5004, 0.5125], ["Si", 0.5009, 0.8345, 0.5125], ["Si", 0.4993, 0.3352, 0.5118], ["Si", 0.6664, 0.6669, 0.512], ["Si", 0.8334, 0.0006, 0.5111], ["Si", 0.6658, 0.1673, 0.5117], ["Si", 0.8334, 0.5001, 0.5113], ["Si", 1.0, 0.8328, 0.5111], ["Si", 0.0001, 0.3326, 0.5116], ["C", 0.1667, 0.5, 0.4989], ["C", 0.3333, 0.8333, 0.4989], ["C", 0.1667, 1.0, 0.4989], ["C", 0.3333, 0.3333, 0.4989], ["C", 0.5, 0.6667, 0.4989], ["C", 0.5, 0.1667, 0.4989], ["C", 0.6667, 0.5, 0.4989], ["C", 0.8333, 0.8333, 0.4989], ["C", 0.6667, 1.0, 0.4989], ["C", 0.8333, 0.3333, 0.4989], ["C", 0.0, 0.6667, 0.4989], ["C", 0.0, 0.1667, 0.4989], ["Si", 0.1667, 0.5, 0.4599], ["Si", 0.3333, 0.8333, 0.4599], ["Si", 0.1667, 1.0, 0.4599], ["Si", 0.3333, 0.3333, 0.4599], ["Si", 0.5, 0.6667, 0.4599], ["Si", 0.5, 0.1667, 0.4599], ["Si", 0.6667, 0.5, 0.4599], ["Si", 0.8333, 0.8333, 0.4599], ["Si", 0.6667, 1.0, 0.4599], ["Si", 0.8333, 0.3333, 0.4599], ["Si", 0.0, 0.6667, 0.4599], ["Si", 0.0, 0.1667, 0.4599], ["C", 0.1667, 0.6667, 0.447], ["C", 0.3333, 0.0, 0.447], ["C", 0.1667, 0.1667, 0.447], ["C", 0.3333, 0.5, 0.447], ["C", 0.5, 0.8333, 0.447], ["C", 0.5, 0.3333, 0.447], ["C", 0.6667, 0.6667, 0.447], ["C", 0.8333, 0.0, 0.447], ["C", 0.6667, 0.1667, 0.447], ["C", 0.8333, 0.5, 0.447], ["C", 0.0, 0.8333, 0.447], ["C", 0.0, 0.3333, 0.447], ["Si", 0.1667, 0.6667, 0.4082], ["Si", 0.3333, 0.0, 0.4082], ["Si", 0.1667, 0.1667, 0.4082], ["Si", 0.3333, 0.5, 0.4082], ["Si", 0.5, 0.8333, 0.4082], ["Si", 0.5, 0.3333, 0.4082], ["Si", 0.6667, 0.6667, 0.4082], ["Si", 0.8333, 0.0, 0.4082], ["Si", 0.6667, 0.1667, 0.4082], ["Si", 0.8333, 0.5, 0.4082], ["Si", 0.0, 0.8333, 0.4082], ["Si", 0.0, 0.3333, 0.4082], ["C", 1.0, 0.5, 0.3953], ["C", 0.1667, 0.8333, 0.3953], ["C", 0.0, 0.0, 0.3953], ["C", 0.1667, 0.3333, 0.3953], ["C", 0.3333, 0.6667, 0.3953], ["C", 0.3333, 0.1667, 0.3953], ["C", 0.5, 0.5, 0.3953], ["C", 0.6667, 0.8333, 0.3953], ["C", 0.5, 1.0, 0.3953], ["C", 0.6667, 0.3333, 0.3953], ["C", 0.8333, 0.6667, 0.3953], ["C", 0.8333, 0.1667, 0.3953], ["Si", 1.0, 0.5, 0.3564], ["Si", 0.1667, 0.8333, 0.3564], ["Si", 0.0, 0.0, 0.3564], ["Si", 0.1667, 0.3333, 0.3564], ["Si", 0.3333, 0.6667, 0.3564], ["Si", 0.3333, 0.1667, 0.3564], ["Si", 0.5, 0.5, 0.3564], ["Si", 0.6667, 0.8333, 0.3564], ["Si", 0.5, 1.0, 0.3564], ["Si", 0.6667, 0.3333, 0.3564], ["Si", 0.8333, 0.6667, 0.3564], ["Si", 0.8333, 0.1667, 0.3564], ["C", 0.1667, 0.6667, 0.3434], ["C", 0.3333, 0.0, 0.3434], ["C", 0.1667, 0.1667, 0.3434], ["C", 0.3333, 0.5, 0.3434], ["C", 0.5, 0.8333, 0.3434], ["C", 0.5, 0.3333, 0.3434], ["C", 0.6667, 0.6667, 0.3434], ["C", 0.8333, 0.0, 0.3434], ["C", 0.6667, 0.1667, 0.3434], ["C", 0.8333, 0.5, 0.3434], ["C", 0.0, 0.8333, 0.3434], ["C", 0.0, 0.3333, 0.3434], ["H", 0.1667, 0.6667, 0.3214], ["H", 0.3333, 0.0, 0.3214], ["H", 0.1667, 0.1667, 0.3214], ["H", 0.3333, 0.5, 0.3214], ["H", 0.5, 0.8333, 0.3214], ["H", 0.5, 0.3333, 0.3214], ["H", 0.6667, 0.6667, 0.3214], ["H", 0.8333, 0.0, 0.3214], ["H", 0.6667, 0.1667, 0.3214], ["H", 0.8333, 0.5, 0.3214], ["H", 0.0, 0.8333, 0.3214], ["H", 0.0, 0.3333, 0.3214], ["Si", 0.0019, 0.5068, 0.0003], ["Si", 0.1614, 0.8277, 0.0005], ["Si", 0.0009, 0.9991, 0.9997], ["Si", 0.1582, 0.3317, 0.9999], ["Si", 0.3361, 0.6724, 0.9998], ["Si", 0.3309, 0.1632, 0.0018], ["Si", 0.5001, 0.4975, 0.0003], ["Si", 0.6709, 0.8354, 0.0008], ["Si", 0.4965, 0.995, 0.9998], ["Si", 0.6599, 0.3357, 0.9989], ["Si", 0.8307, 0.67, 0.0011], ["Si", 0.8346, 0.1722, 0.0004], ["C", 0.1689, 0.6676, 0.0138], ["C", 0.3303, 0.9954, 0.0128], ["C", 0.1645, 0.1672, 0.0124], ["C", 0.331, 0.4999, 0.0106], ["C", 0.5035, 0.8342, 0.0131], ["C", 0.4966, 0.3316, 0.014], ["C", 0.6634, 0.6658, 0.0137], ["C", 0.8356, 0.0042, 0.013], ["C", 0.6633, 0.1677, 0.0107], ["C", 0.8303, 0.5008, 0.0117], ["C", 0.9992, 0.8335, 0.0137], ["C", 0.9982, 0.3384, 0.0136], ["Si", 0.1672, 0.6668, 0.0521], ["Si", 0.3326, 0.9987, 0.0519], ["Si", 0.1657, 0.1665, 0.0518], ["Si", 0.3327, 0.5, 0.0511], ["Si", 0.5009, 0.8335, 0.0519], ["Si", 0.4998, 0.3332, 0.0523], ["Si", 0.666, 0.6664, 0.0522], ["Si", 0.834, 0.0008, 0.0518], ["Si", 0.6659, 0.1669, 0.0511], ["Si", 0.8325, 0.5001, 0.0514], ["Si", 1.0, 0.8336, 0.0522], ["Si", 0.9999, 0.3345, 0.0521], ["C", 0.1667, 0.5, 0.0646], ["C", 0.3333, 0.8333, 0.0646], ["C", 0.1667, 1.0, 0.0646], ["C", 0.3333, 0.3333, 0.0646], ["C", 0.5, 0.6667, 0.0646], ["C", 0.5, 0.1667, 0.0646], ["C", 0.6667, 0.5, 0.0646], ["C", 0.8333, 0.8333, 0.0646], ["C", 0.6667, 1.0, 0.0646], ["C", 0.8333, 0.3333, 0.0646], ["C", 0.0, 0.6667, 0.0646], ["C", 0.0, 0.1667, 0.0646], ["Si", 0.1667, 0.5, 0.1035], ["Si", 0.3333, 0.8333, 0.1035], ["Si", 0.1667, 1.0, 0.1035], ["Si", 0.3333, 0.3333, 0.1035], ["Si", 0.5, 0.6667, 0.1035], ["Si", 0.5, 0.1667, 0.1035], ["Si", 0.6667, 0.5, 0.1035], ["Si", 0.8333, 0.8333, 0.1035], ["Si", 0.6667, 1.0, 0.1035], ["Si", 0.8333, 0.3333, 0.1035], ["Si", 0.0, 0.6667, 0.1035], ["Si", 0.0, 0.1667, 0.1035], ["C", 0.1667, 0.6667, 0.1165], ["C", 0.3333, 0.0, 0.1165], ["C", 0.1667, 0.1667, 0.1165], ["C", 0.3333, 0.5, 0.1165], ["C", 0.5, 0.8333, 0.1165], ["C", 0.5, 0.3333, 0.1165], ["C", 0.6667, 0.6667, 0.1165], ["C", 0.8333, 0.0, 0.1165], ["C", 0.6667, 0.1667, 0.1165], ["C", 0.8333, 0.5, 0.1165], ["C", 0.0, 0.8333, 0.1165], ["C", 0.0, 0.3333, 0.1165], ["Si", 0.1667, 0.6667, 0.1553], ["Si", 0.3333, 0.0, 0.1553], ["Si", 0.1667, 0.1667, 0.1553], ["Si", 0.3333, 0.5, 0.1553], ["Si", 0.5, 0.8333, 0.1553], ["Si", 0.5, 0.3333, 0.1553], ["Si", 0.6667, 0.6667, 0.1553], ["Si", 0.8333, 0.0, 0.1553], ["Si", 0.6667, 0.1667, 0.1553], ["Si", 0.8333, 0.5, 0.1553], ["Si", 0.0, 0.8333, 0.1553], ["Si", 0.0, 0.3333, 0.1553], ["C", 1.0, 0.5, 0.1681], ["C", 0.1667, 0.8333, 0.1681], ["C", 0.0, 0.0, 0.1681], ["C", 0.1667, 0.3333, 0.1681], ["C", 0.3333, 0.6667, 0.1681], ["C", 0.3333, 0.1667, 0.1681], ["C", 0.5, 0.5, 0.1681], ["C", 0.6667, 0.8333, 0.1681], ["C", 0.5, 1.0, 0.1681], ["C", 0.6667, 0.3333, 0.1681], ["C", 0.8333, 0.6667, 0.1681], ["C", 0.8333, 0.1667, 0.1681], ["Si", 1.0, 0.5, 0.2071], ["Si", 0.1667, 0.8333, 0.2071], ["Si", 0.0, 0.0, 0.2071], ["Si", 0.1667, 0.3333, 0.2071], ["Si", 0.3333, 0.6667, 0.2071], ["Si", 0.3333, 0.1667, 0.2071], ["Si", 0.5, 0.5, 0.2071], ["Si", 0.6667, 0.8333, 0.2071], ["Si", 0.5, 1.0, 0.2071], ["Si", 0.6667, 0.3333, 0.2071], ["Si", 0.8333, 0.6667, 0.2071], ["Si", 0.8333, 0.1667, 0.2071], ["C", 0.1667, 0.6667, 0.2201], ["C", 0.3333, 0.0, 0.2201], ["C", 0.1667, 0.1667, 0.2201], ["C", 0.3333, 0.5, 0.2201], ["C", 0.5, 0.8333, 0.2201], ["C", 0.5, 0.3333, 0.2201], ["C", 0.6667, 0.6667, 0.2201], ["C", 0.8333, 0.0, 0.2201], ["C", 0.6667, 0.1667, 0.2201], ["C", 0.8333, 0.5, 0.2201], ["C", 0.0, 0.8333, 0.2201], ["C", 0.0, 0.3333, 0.2201], ["H", 0.1667, 0.6667, 0.2421], ["H", 0.3333, 0.0, 0.2421], ["H", 0.1667, 0.1667, 0.2421], ["H", 0.3333, 0.5, 0.2421], ["H", 0.5, 0.8333, 0.2421], ["H", 0.5, 0.3333, 0.2421], ["H", 0.6667, 0.6667, 0.2421], ["H", 0.8333, 0.0, 0.2421], ["H", 0.6667, 0.1667, 0.2421], ["H", 0.8333, 0.5, 0.2421], ["H", 0.0, 0.8333, 0.2421], ["H", 0.0, 0.3333, 0.2421], ["B", 0.974, 0.7333, 0.9088], ["B", 0.218, 0.4119, 0.6279], ["O", 0.7065, 0.8376, 0.9671], ["B", 0.7949, 0.7411, 0.8809], ["B", 0.4288, 0.18, 0.662], ["O", 0.5011, 0.677, 0.6389], ["O", 0.6582, 0.6859, 0.8716], ["O", 0.3223, 0.9813, 0.807], ["O", 0.2607, 0.3583, 0.649], ["B", 0.1362, 0.1423, 0.8476], ["O", 0.4793, 0.9651, 0.9663], ["O", 0.0685, 0.3352, 0.8099], ["O", 0.857, 0.1923, 0.9668], ["O", 0.6802, 0.8335, 0.7453], ["O", 0.6331, 0.6377, 0.8238], ["B", 0.412, 0.304, 0.6841], ["B", 0.5647, 0.8113, 0.6515], ["O", 0.5391, 0.9794, 0.818], ["B", 0.0486, 0.0719, 0.9412], ["B", 0.6052, 0.8952, 0.8169], ["B", 0.9862, 0.7946, 0.6664], ["O", 0.9619, 0.9023, 0.6748], ["O", 0.5016, 0.5363, 0.5995], ["O", 0.4955, 0.3788, 0.8284], ["O", 0.3824, 0.3899, 0.8845], ["O", 0.8301, 0.7038, 0.9676], ["O", 0.0262, 0.9981, 0.5925], ["O", 0.5317, 0.3246, 0.6688], ["O", 0.6966, 0.0851, 0.6871], ["B", 0.2665, 0.4025, 0.6765], ["B", 0.8033, 0.2146, 0.6197], ["O", 0.2281, 0.7544, 0.6359], ["O", 0.6947, 0.6403, 0.6331], ["B", 0.1516, 0.7955, 0.7474], ["B", 0.2066, 0.4379, 0.803], ["O", 0.6642, 0.6073, 0.7512], ["N", 0.4533, 0.9751, 0.7031], ["B", 0.6366, 0.7194, 0.8452], ["B", 0.1842, 0.9112, 0.7978], ["O", 0.3269, 0.6901, 0.5973], ["B", 0.3256, 0.761, 0.9037], ["O", 0.5191, 0.8308, 0.6761], ["O", 0.3286, 0.1495, 0.9687], ["O", 0.3707, 0.3983, 0.6926], ["B", 0.8343, 0.8348, 0.9635], ["O", 0.009, 0.6603, 0.9276], ["O", 0.324, 0.1537, 0.682], ["N", 0.6753, 0.2115, 0.6296], ["B", 0.9835, 0.2213, 0.9543], ["N", 0.4411, 0.301, 0.9301], ["O", 0.6489, 0.3569, 0.5953], ["B", 0.8759, 0.6671, 0.7081], ["O", 0.9355, 0.3119, 0.6304], ["O", 0.153, 0.8327, 0.5971], ["O", 0.8386, 0.9893, 0.702], ["O", 0.5081, 0.4788, 0.9667], ["B", 0.7177, 0.7352, 0.7365], ["O", 0.4958, 0.0208, 0.5983], ["O", 0.2251, 0.5364, 0.7833], ["B", 0.7804, 0.5967, 0.6201], ["O", 0.9547, 0.2327, 0.6892], ["B", 0.0429, 0.9241, 0.8765], ["O", 0.0121, 0.5355, 0.9669], ["B", 0.336, 0.6767, 0.7835], ["B", 0.0004, 0.557, 0.7255], ["B", 0.85, 0.378, 0.8391], ["O", 0.8766, 0.2708, 0.8406], ["O", 0.8296, 0.6829, 0.9032], ["O", 0.0607, 0.8935, 0.8114], ["B", 0.4076, 0.8347, 0.9529], ["O", 0.3279, 0.1741, 0.5957], ["B", 0.5602, 0.9644, 0.6887], ["N", 0.9784, 0.9683, 0.964], ["O", 0.9851, 0.4342, 0.7146], ["N", 0.1132, 0.8177, 0.7741], ["O", 0.8081, 0.1454, 0.5958], ["O", 0.1807, 0.11, 0.9301], ["O", 0.79, 0.4856, 0.6328], ["O", 0.2488, 0.2082, 0.8301], ["B", 0.2596, 0.662, 0.622], ["O", 0.9525, 0.6823, 0.684], ["O", 0.9077, 0.0075, 0.6309], ["B", 0.0336, 0.0313, 0.6192], ["B", 0.2916, 0.1144, 0.6211], ["B", 0.8298, 0.104, 0.6921], ["B", 0.054, 0.6662, 0.9535], ["B", 0.6012, 0.5012, 0.8161], ["O", 0.1796, 0.4459, 0.6885], ["O", 0.6571, 0.4865, 0.7919], ["O", 0.2115, 0.5336, 0.6353], ["O", 0.6219, 0.8388, 0.8408], ["O", 0.1445, 0.0524, 0.8666], ["O", 0.3278, 0.4496, 0.8151], ["B", 0.5375, 0.3812, 0.9537], ["B", 0.0298, 0.3863, 0.6091], ["O", 0.0205, 0.1665, 0.8475], ["O", 0.3952, 0.8412, 0.925], ["O", 0.3306, 0.7655, 0.803], ["O", 0.2632, 0.6903, 0.8834], ["O", 0.9021, 0.8616, 0.868], ["B", 0.4005, 0.9117, 0.8091], ["B", 0.7249, 0.6042, 0.7753], ["O", 0.141, 0.7979, 0.9669], ["O", 0.0019, 0.4832, 0.5954], ["O", 0.08, 0.8552, 0.8964], ["O", 0.3498, 0.7026, 0.9661], ["B", 0.9954, 0.2581, 0.8324], ["B", 0.5673, 0.6211, 0.6227], ["B", 0.8721, 0.8868, 0.6964], ["O", 0.8234, 0.477, 0.8396], ["O", 0.2297, 0.9206, 0.7314], ["B", 0.5264, 0.109, 0.6208], ["O", 0.7162, 0.8528, 0.5968], ["O", 0.6323, 0.3439, 0.9653], ["O", 0.8473, 0.7272, 0.7843], ["B", 0.4146, 0.3514, 0.9055], ["O", 0.8446, 0.6584, 0.596], ["O", 0.6537, 0.8766, 0.7919], ["B", 0.7069, 0.3558, 0.6208], ["B", 0.1374, 0.7947, 0.6244], ["B", 0.0387, 0.3722, 0.6972], ["O", 0.445, 0.7255, 0.7644], ["B", 0.7702, 0.9334, 0.6206], ["B", 0.3397, 0.9479, 0.7157], ["B", 0.356, 0.3453, 0.8254], ["O", 0.1268, 0.6668, 0.7363], ["O", 0.6716, 0.9311, 0.6388], ["O", 0.8803, 0.5755, 0.7271], ["O", 0.162, 0.0805, 0.6329], ["B", 0.9872, 0.7991, 0.7893], ["B", 0.3127, 0.1805, 0.9423], ["N", 0.813, 0.7579, 0.7134], ["N", 0.4075, 0.1066, 0.6363], ["B", 0.5916, 0.813, 0.7674], ["N", 0.1448, 0.3512, 0.6014], ["O", 0.0323, 0.7977, 0.6399], ["O", 0.1199, 0.3071, 0.9666], ["O", 0.9807, 0.1448, 0.9315]]}, "structure_after_r2scan": {"lattice_angstrom": [[9.228, 5.328, 0.0], [-9.228, 5.328, 0.0], [0.0, 0.0, 48.634]], "sites_fractional": [["Si", 0.0017, 0.4978, 0.5623], ["Si", 0.165, 0.8322, 0.5635], ["Si", 0.005, 0.0008, 0.561], ["Si", 0.1638, 0.3325, 0.5647], ["Si", 0.3333, 0.6692, 0.5636], ["Si", 0.3318, 0.1671, 0.5636], ["Si", 0.5002, 0.5063, 0.5649], ["Si", 0.6776, 0.8379, 0.5637], ["Si", 0.5002, 0.0032, 0.5647], ["Si", 0.6636, 0.3365, 0.5628], ["Si", 0.8357, 0.6652, 0.5631], ["Si", 0.8306, 0.1641, 0.5625], ["C", 0.1672, 0.6675, 0.5503], ["C", 0.3325, 0.9997, 0.5511], ["C", 0.1691, 0.1706, 0.55], ["C", 0.3325, 0.5013, 0.5516], ["C", 0.5048, 0.8363, 0.5525], ["C", 0.4975, 0.3371, 0.5511], ["C", 0.6686, 0.6674, 0.5511], ["C", 0.837, 0.0024, 0.5497], ["C", 0.6651, 0.1687, 0.5508], ["C", 0.8345, 0.499, 0.5503], ["C", 0.9997, 0.8308, 0.5497], ["C", 0.9985, 0.3304, 0.5502], ["Si", 0.1667, 0.6669, 0.5117], ["Si", 0.333, 0.9998, 0.5121], ["Si", 0.1675, 0.1683, 0.5116], ["Si", 0.333, 0.4997, 0.5123], ["Si", 0.5011, 0.834, 0.5125], ["Si", 0.499, 0.3343, 0.5121], ["Si", 0.6667, 0.6664, 0.512], ["Si", 0.8339, 0.0004, 0.5113], ["Si", 0.6661, 0.1671, 0.5119], ["Si", 0.8336, 0.4997, 0.5117], ["Si", 0.9999, 0.8322, 0.5114], ["Si", 0.9998, 0.3324, 0.5117], ["C", 0.1667, 0.5, 0.4989], ["C", 0.3333, 0.8333, 0.4989], ["C", 0.1667, 1.0, 0.4989], ["C", 0.3333, 0.3333, 0.4989], ["C", 0.5, 0.6667, 0.4989], ["C", 0.5, 0.1667, 0.4989], ["C", 0.6667, 0.5, 0.4989], ["C", 0.8333, 0.8333, 0.4989], ["C", 0.6667, 1.0, 0.4989], ["C", 0.8333, 0.3333, 0.4989], ["C", 0.0, 0.6667, 0.4989], ["C", 0.0, 0.1667, 0.4989], ["Si", 0.1667, 0.5, 0.4599], ["Si", 0.3333, 0.8333, 0.4599], ["Si", 0.1667, 1.0, 0.4599], ["Si", 0.3333, 0.3333, 0.4599], ["Si", 0.5, 0.6667, 0.4599], ["Si", 0.5, 0.1667, 0.4599], ["Si", 0.6667, 0.5, 0.4599], ["Si", 0.8333, 0.8333, 0.4599], ["Si", 0.6667, 1.0, 0.4599], ["Si", 0.8333, 0.3333, 0.4599], ["Si", 0.0, 0.6667, 0.4599], ["Si", 0.0, 0.1667, 0.4599], ["C", 0.1667, 0.6667, 0.447], ["C", 0.3333, 0.0, 0.447], ["C", 0.1667, 0.1667, 0.447], ["C", 0.3333, 0.5, 0.447], ["C", 0.5, 0.8333, 0.447], ["C", 0.5, 0.3333, 0.447], ["C", 0.6667, 0.6667, 0.447], ["C", 0.8333, 0.0, 0.447], ["C", 0.6667, 0.1667, 0.447], ["C", 0.8333, 0.5, 0.447], ["C", 0.0, 0.8333, 0.447], ["C", 0.0, 0.3333, 0.447], ["Si", 0.1667, 0.6667, 0.4082], ["Si", 0.3333, 0.0, 0.4082], ["Si", 0.1667, 0.1667, 0.4082], ["Si", 0.3333, 0.5, 0.4082], ["Si", 0.5, 0.8333, 0.4082], ["Si", 0.5, 0.3333, 0.4082], ["Si", 0.6667, 0.6667, 0.4082], ["Si", 0.8333, 0.0, 0.4082], ["Si", 0.6667, 0.1667, 0.4082], ["Si", 0.8333, 0.5, 0.4082], ["Si", 0.0, 0.8333, 0.4082], ["Si", 0.0, 0.3333, 0.4082], ["C", 1.0, 0.5, 0.3953], ["C", 0.1667, 0.8333, 0.3953], ["C", 0.0, 0.0, 0.3953], ["C", 0.1667, 0.3333, 0.3953], ["C", 0.3333, 0.6667, 0.3953], ["C", 0.3333, 0.1667, 0.3953], ["C", 0.5, 0.5, 0.3953], ["C", 0.6667, 0.8333, 0.3953], ["C", 0.5, 1.0, 0.3953], ["C", 0.6667, 0.3333, 0.3953], ["C", 0.8333, 0.6667, 0.3953], ["C", 0.8333, 0.1667, 0.3953], ["Si", 1.0, 0.5, 0.3564], ["Si", 0.1667, 0.8333, 0.3564], ["Si", 0.0, 0.0, 0.3564], ["Si", 0.1667, 0.3333, 0.3564], ["Si", 0.3333, 0.6667, 0.3564], ["Si", 0.3333, 0.1667, 0.3564], ["Si", 0.5, 0.5, 0.3564], ["Si", 0.6667, 0.8333, 0.3564], ["Si", 0.5, 1.0, 0.3564], ["Si", 0.6667, 0.3333, 0.3564], ["Si", 0.8333, 0.6667, 0.3564], ["Si", 0.8333, 0.1667, 0.3564], ["C", 0.1667, 0.6667, 0.3434], ["C", 0.3333, 0.0, 0.3434], ["C", 0.1667, 0.1667, 0.3434], ["C", 0.3333, 0.5, 0.3434], ["C", 0.5, 0.8333, 0.3434], ["C", 0.5, 0.3333, 0.3434], ["C", 0.6667, 0.6667, 0.3434], ["C", 0.8333, 0.0, 0.3434], ["C", 0.6667, 0.1667, 0.3434], ["C", 0.8333, 0.5, 0.3434], ["C", 0.0, 0.8333, 0.3434], ["C", 0.0, 0.3333, 0.3434], ["H", 0.1667, 0.6667, 0.3214], ["H", 0.3333, 0.0, 0.3214], ["H", 0.1667, 0.1667, 0.3214], ["H", 0.3333, 0.5, 0.3214], ["H", 0.5, 0.8333, 0.3214], ["H", 0.5, 0.3333, 0.3214], ["H", 0.6667, 0.6667, 0.3214], ["H", 0.8333, 0.0, 0.3214], ["H", 0.6667, 0.1667, 0.3214], ["H", 0.8333, 0.5, 0.3214], ["H", 0.0, 0.8333, 0.3214], ["H", 0.0, 0.3333, 0.3214], ["Si", 0.0022, 0.5023, 0.0013], ["Si", 0.1605, 0.8241, 0.0004], ["Si", 0.0014, 0.9974, 0.9995], ["Si", 0.1585, 0.3296, 1.0], ["Si", 0.3358, 0.6697, 0.0002], ["Si", 0.3301, 0.1618, 0.0014], ["Si", 0.5, 0.4954, 1.0], ["Si", 0.671, 0.8334, 0.0005], ["Si", 0.4961, 0.9928, 0.9994], ["Si", 0.6603, 0.3336, 0.9988], ["Si", 0.8311, 0.6679, 0.0006], ["Si", 0.8349, 0.1696, 0.0002], ["C", 0.1692, 0.6655, 0.0143], ["C", 0.33, 0.9939, 0.0124], ["C", 0.1649, 0.1656, 0.0126], ["C", 0.3313, 0.4979, 0.0106], ["C", 0.5038, 0.8327, 0.0131], ["C", 0.4963, 0.3294, 0.0139], ["C", 0.6634, 0.6635, 0.0135], ["C", 0.8354, 0.0021, 0.013], ["C", 0.6634, 0.1655, 0.0105], ["C", 0.8305, 0.499, 0.0117], ["C", 0.9991, 0.8316, 0.0136], ["C", 0.998, 0.3348, 0.014], ["Si", 0.1675, 0.6666, 0.0523], ["Si", 0.3325, 0.9983, 0.0516], ["Si", 0.1655, 0.1659, 0.0517], ["Si", 0.3328, 0.4995, 0.0511], ["Si", 0.5011, 0.8333, 0.0518], ["Si", 0.4996, 0.3328, 0.0521], ["Si", 0.6658, 0.6659, 0.0519], ["Si", 0.8339, 0.0005, 0.0517], ["Si", 0.6658, 0.1664, 0.051], ["Si", 0.8323, 0.4999, 0.0514], ["Si", 1.0, 0.8332, 0.052], ["Si", 0.9998, 0.3337, 0.0522], ["C", 0.1667, 0.5, 0.0646], ["C", 0.3333, 0.8333, 0.0646], ["C", 0.1667, 1.0, 0.0646], ["C", 0.3333, 0.3333, 0.0646], ["C", 0.5, 0.6667, 0.0646], ["C", 0.5, 0.1667, 0.0646], ["C", 0.6667, 0.5, 0.0646], ["C", 0.8333, 0.8333, 0.0646], ["C", 0.6667, 1.0, 0.0646], ["C", 0.8333, 0.3333, 0.0646], ["C", 0.0, 0.6667, 0.0646], ["C", 0.0, 0.1667, 0.0646], ["Si", 0.1667, 0.5, 0.1035], ["Si", 0.3333, 0.8333, 0.1035], ["Si", 0.1667, 1.0, 0.1035], ["Si", 0.3333, 0.3333, 0.1035], ["Si", 0.5, 0.6667, 0.1035], ["Si", 0.5, 0.1667, 0.1035], ["Si", 0.6667, 0.5, 0.1035], ["Si", 0.8333, 0.8333, 0.1035], ["Si", 0.6667, 1.0, 0.1035], ["Si", 0.8333, 0.3333, 0.1035], ["Si", 0.0, 0.6667, 0.1035], ["Si", 0.0, 0.1667, 0.1035], ["C", 0.1667, 0.6667, 0.1165], ["C", 0.3333, 0.0, 0.1165], ["C", 0.1667, 0.1667, 0.1165], ["C", 0.3333, 0.5, 0.1165], ["C", 0.5, 0.8333, 0.1165], ["C", 0.5, 0.3333, 0.1165], ["C", 0.6667, 0.6667, 0.1165], ["C", 0.8333, 0.0, 0.1165], ["C", 0.6667, 0.1667, 0.1165], ["C", 0.8333, 0.5, 0.1165], ["C", 0.0, 0.8333, 0.1165], ["C", 0.0, 0.3333, 0.1165], ["Si", 0.1667, 0.6667, 0.1553], ["Si", 0.3333, 0.0, 0.1553], ["Si", 0.1667, 0.1667, 0.1553], ["Si", 0.3333, 0.5, 0.1553], ["Si", 0.5, 0.8333, 0.1553], ["Si", 0.5, 0.3333, 0.1553], ["Si", 0.6667, 0.6667, 0.1553], ["Si", 0.8333, 0.0, 0.1553], ["Si", 0.6667, 0.1667, 0.1553], ["Si", 0.8333, 0.5, 0.1553], ["Si", 0.0, 0.8333, 0.1553], ["Si", 0.0, 0.3333, 0.1553], ["C", 1.0, 0.5, 0.1681], ["C", 0.1667, 0.8333, 0.1681], ["C", 0.0, 0.0, 0.1681], ["C", 0.1667, 0.3333, 0.1681], ["C", 0.3333, 0.6667, 0.1681], ["C", 0.3333, 0.1667, 0.1681], ["C", 0.5, 0.5, 0.1681], ["C", 0.6667, 0.8333, 0.1681], ["C", 0.5, 1.0, 0.1681], ["C", 0.6667, 0.3333, 0.1681], ["C", 0.8333, 0.6667, 0.1681], ["C", 0.8333, 0.1667, 0.1681], ["Si", 1.0, 0.5, 0.2071], ["Si", 0.1667, 0.8333, 0.2071], ["Si", 0.0, 0.0, 0.2071], ["Si", 0.1667, 0.3333, 0.2071], ["Si", 0.3333, 0.6667, 0.2071], ["Si", 0.3333, 0.1667, 0.2071], ["Si", 0.5, 0.5, 0.2071], ["Si", 0.6667, 0.8333, 0.2071], ["Si", 0.5, 1.0, 0.2071], ["Si", 0.6667, 0.3333, 0.2071], ["Si", 0.8333, 0.6667, 0.2071], ["Si", 0.8333, 0.1667, 0.2071], ["C", 0.1667, 0.6667, 0.2201], ["C", 0.3333, 0.0, 0.2201], ["C", 0.1667, 0.1667, 0.2201], ["C", 0.3333, 0.5, 0.2201], ["C", 0.5, 0.8333, 0.2201], ["C", 0.5, 0.3333, 0.2201], ["C", 0.6667, 0.6667, 0.2201], ["C", 0.8333, 0.0, 0.2201], ["C", 0.6667, 0.1667, 0.2201], ["C", 0.8333, 0.5, 0.2201], ["C", 0.0, 0.8333, 0.2201], ["C", 0.0, 0.3333, 0.2201], ["H", 0.1667, 0.6667, 0.2421], ["H", 0.3333, 0.0, 0.2421], ["H", 0.1667, 0.1667, 0.2421], ["H", 0.3333, 0.5, 0.2421], ["H", 0.5, 0.8333, 0.2421], ["H", 0.5, 0.3333, 0.2421], ["H", 0.6667, 0.6667, 0.2421], ["H", 0.8333, 0.0, 0.2421], ["H", 0.6667, 0.1667, 0.2421], ["H", 0.8333, 0.5, 0.2421], ["H", 0.0, 0.8333, 0.2421], ["H", 0.0, 0.3333, 0.2421], ["B", 0.0139, 0.7098, 0.907], ["B", 0.2243, 0.3968, 0.6248], ["O", 0.7072, 0.8352, 0.967], ["B", 0.8426, 0.7168, 0.8773], ["B", 0.4346, 0.1232, 0.668], ["O", 0.4932, 0.6665, 0.6386], ["O", 0.7068, 0.6606, 0.8677], ["O", 0.3671, 0.9546, 0.8009], ["O", 0.2898, 0.3632, 0.6448], ["B", 0.1881, 0.1265, 0.8504], ["O", 0.4796, 0.9607, 0.9659], ["O", 0.105, 0.3321, 0.8229], ["O", 0.8584, 0.1891, 0.9667], ["O", 0.6281, 0.7355, 0.7384], ["O", 0.6819, 0.5977, 0.8206], ["B", 0.4077, 0.2647, 0.6847], ["B", 0.5623, 0.8009, 0.6508], ["O", 0.5768, 0.9344, 0.811], ["B", 0.0507, 0.0693, 0.9405], ["B", 0.6254, 0.835, 0.8107], ["B", 0.9916, 0.7772, 0.6659], ["O", 0.9484, 0.8707, 0.6748], ["O", 0.4986, 0.5312, 0.5988], ["O", 0.5258, 0.3411, 0.823], ["O", 0.4116, 0.3568, 0.8793], ["O", 0.8316, 0.7021, 0.9671], ["O", 0.0315, 0.9948, 0.593], ["O", 0.5318, 0.2797, 0.6736], ["O", 0.7148, 0.0754, 0.688], ["B", 0.2776, 0.3803, 0.6731], ["B", 0.8088, 0.2124, 0.6194], ["O", 0.2294, 0.7397, 0.6355], ["O", 0.687, 0.629, 0.6329], ["B", 0.2022, 0.7635, 0.7406], ["B", 0.2319, 0.4154, 0.8094], ["O", 0.6793, 0.5561, 0.7521], ["N", 0.4662, 0.0171, 0.6852], ["B", 0.6812, 0.6835, 0.8409], ["B", 0.2297, 0.882, 0.7912], ["O", 0.3291, 0.678, 0.5971], ["B", 0.3464, 0.726, 0.9061], ["O", 0.5212, 0.8294, 0.6754], ["O", 0.3242, 0.1497, 0.9684], ["O", 0.3719, 0.3687, 0.6902], ["B", 0.8354, 0.8331, 0.9629], ["O", 0.0441, 0.6401, 0.927], ["O", 0.311, 0.116, 0.6848], ["N", 0.6768, 0.2038, 0.6291], ["B", 0.9857, 0.2193, 0.9543], ["N", 0.4429, 0.2956, 0.9298], ["O", 0.6483, 0.3513, 0.5958], ["B", 0.8919, 0.637, 0.7068], ["O", 0.9375, 0.3115, 0.6305], ["O", 0.1594, 0.8266, 0.597], ["O", 0.812, 0.9346, 0.7033], ["O", 0.5081, 0.4754, 0.9663], ["B", 0.7074, 0.6687, 0.7346], ["O", 0.4972, 0.0114, 0.5982], ["O", 0.2284, 0.4934, 0.7874], ["B", 0.776, 0.5884, 0.6201], ["O", 0.9716, 0.1803, 0.6932], ["B", 0.0928, 0.8936, 0.8737], ["O", 0.0167, 0.5236, 0.9681], ["B", 0.3297, 0.6357, 0.7849], ["B", 0.0175, 0.5218, 0.7212], ["B", 0.9116, 0.3769, 0.8549], ["O", 0.9478, 0.2782, 0.86], ["O", 0.8717, 0.6648, 0.901], ["O", 0.1031, 0.8608, 0.8037], ["B", 0.4133, 0.829, 0.9529], ["O", 0.3325, 0.1688, 0.5968], ["B", 0.5759, 0.9733, 0.6827], ["N", 0.9795, 0.9675, 0.9636], ["O", 0.9915, 0.3899, 0.7134], ["N", 0.166, 0.7846, 0.7675], ["O", 0.8141, 0.1411, 0.5959], ["O", 0.1809, 0.1016, 0.9288], ["O", 0.7876, 0.4792, 0.6331], ["O", 0.2775, 0.1852, 0.8287], ["B", 0.257, 0.6475, 0.6211], ["O", 0.9757, 0.669, 0.6832], ["O", 0.9092, 0.9977, 0.6312], ["B", 0.0385, 0.0259, 0.6199], ["B", 0.2985, 0.1089, 0.6228], ["B", 0.8352, 0.0653, 0.6941], ["B", 0.067, 0.6525, 0.9541], ["B", 0.6438, 0.4605, 0.8127], ["O", 0.1755, 0.4076, 0.6837], ["O", 0.7156, 0.446, 0.7907], ["O", 0.1873, 0.5064, 0.6321], ["O", 0.6597, 0.7973, 0.8351], ["O", 0.1984, 0.0221, 0.8647], ["O", 0.3634, 0.4299, 0.8161], ["B", 0.5373, 0.3772, 0.9536], ["B", 0.0476, 0.4009, 0.6119], ["O", 0.0868, 0.1641, 0.8585], ["O", 0.4097, 0.8293, 0.9247], ["O", 0.3472, 0.7258, 0.8062], ["O", 0.2915, 0.6338, 0.8884], ["O", 0.9539, 0.8333, 0.864], ["B", 0.4337, 0.876, 0.8061], ["B", 0.7667, 0.5592, 0.7725], ["O", 0.1397, 0.7875, 0.967], ["O", 0.0119, 0.4888, 0.5958], ["O", 0.1256, 0.8228, 0.8937], ["O", 0.3508, 0.6977, 0.9665], ["B", 0.0534, 0.2586, 0.8469], ["B", 0.5607, 0.6104, 0.6223], ["B", 0.8583, 0.8419, 0.6968], ["O", 0.875, 0.4674, 0.8514], ["O", 0.303, 0.893, 0.727], ["B", 0.5266, 0.0994, 0.621], ["O", 0.7189, 0.8466, 0.5965], ["O", 0.6333, 0.3415, 0.9652], ["O", 0.8971, 0.6814, 0.7765], ["B", 0.4326, 0.3345, 0.9029], ["O", 0.8432, 0.6543, 0.5964], ["O", 0.6393, 0.7807, 0.7862], ["B", 0.7049, 0.3477, 0.6214], ["B", 0.1432, 0.7865, 0.6239], ["B", 0.0466, 0.327, 0.6965], ["O", 0.415, 0.6869, 0.7617], ["B", 0.7729, 0.9254, 0.6203], ["B", 0.3686, 0.9597, 0.7052], ["B", 0.39, 0.3207, 0.8239], ["O", 0.1527, 0.6374, 0.7269], ["O", 0.6714, 0.9193, 0.6384], ["O", 0.9005, 0.543, 0.7245], ["O", 0.1655, 0.076, 0.6339], ["B", 0.0355, 0.7604, 0.7823], ["B", 0.3117, 0.1769, 0.9415], ["N", 0.8123, 0.7108, 0.7127], ["N", 0.4077, 0.0914, 0.6372], ["B", 0.561, 0.7355, 0.7622], ["N", 0.1446, 0.339, 0.6], ["O", 0.039, 0.7908, 0.6395], ["O", 0.1213, 0.3044, 0.9668], ["O", 0.9867, 0.1464, 0.9312]]}, "definitions": "The barrier for holes is the channel's valence edge less the insulator's, and that for electrons is the insulator's conduction edge less the channel's. By our own rule, the glass's valence edge passes over one filled level for every 20 anions, which in oxides usually puts it 0.2 to 0.7 eV under the highest, and with nitrogen can put it further. Its conduction edge passes over up to as many empty levels that are spread over fewer than ten atoms.", "run_times": ["r²SCAN and HSE06 on the channel's crystal (8 atoms): 8 s on 16 vCPUs (Intel Xeon).", "melt, quench and vibrations of the glass with PET-MAD, 6 runs (136 atoms): 3,116 to 3,662 s each on 4 vCPUs (AMD EPYC).", "r²SCAN relaxation of the glass in the DFT code, 6 runs (136 atoms): 267 to 614 s each on 16 vCPUs (AMD EPYC).", "levels of the glass in the DFT code, once with HSE06 and twice with dielectric-dependent PBE0, 6 runs (136 atoms): 263 to 459 s each on 16 vCPUs (AMD EPYC, Intel Xeon).", "melt and quench of the insulator on the channel with PET-MAD, 10 runs (306 atoms): 1,267 to 2,378 s each on 16 vCPUs (AMD EPYC).", "r²SCAN relaxation of the stack in the DFT code, 10 runs (402 atoms): 190 to 589 s each on 16 vCPUs (AMD EPYC, Intel Xeon)."]}